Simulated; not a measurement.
{"formula": "Mn2InCr3Se8", "space_group": "R-3m", "property": "orbital make-up of the electronic states", "method": {"name": "r²SCAN, with Löwdin's projections of the states", "program": "our DFT code", "known_error": "In our tests on 61 crystals, our DFT code and VASP agreed within 0.05 eV on a centre and 1 point on a share nine times in ten, but another choice of orbitals often changes a share by 10 to 60% of itself, and typically moves a centre by 0.1 eV, or by 0.3 for an early metal's d and 0.7 for a metal's p."}, "notes": ["Our DFT code projects the states on free atoms' orbitals, made orthogonal by Löwdin's method, and our own script averages over energy, so counts and shares are approximate.", "A shell's centre is the mean energy of the middle 80% of its filled states, over all its element's atoms, and its marks are the means around their 10% and 90% points. Its count includes its share of the bonds, so a formally empty shell has one too.", "Energies are from the valence-band top, and states are counted down to −12 eV, or −17 for In 5s, In 5p, Cr 3d and Se 4p. A shell may have gaps between its marks, so its centre is a mean and needn't be a level. Weight in a distant band can pull a mark far out, and the centre too.", "The shares of the highest filled and the lowest empty state are means over any states that are degenerate with them. Those within 0.3 eV can differ, since a flatter band nearby can outweigh that state.", "The rest of the states lies in shells that aren't named, such as most elements' outer s, or in no orbital, as between the atoms. Most metals' empty p shells aren't projected on, so their neighbours' counts and shares take in part of that weight.", "These states are calculated without spin–orbit coupling, which would split In 5p and Se 4p.", "The remaining notes are on the crystal's structure and ground state.", "r²SCAN can choose the wrong magnetic order, or give one to a crystal that really has none."], "caution": "The crystal's structure or ground state is in some doubt; see the notes after the results.", "structure": {"cell": {"a": 7.613, "c": 18.903}, "sites": [["Mn", "6c", 0, 0, 0.3738], ["In", "3a", 0, 0, 0], ["Cr", "9d", 0.5, 0, 0.5], ["Se", "6c", 0, 0, 0.239], ["Se", "18h", 0.1578, 0.8422, 0.0922]], "relaxed_in": "r²SCAN", "starting_structure": "a calculated one, made by putting other elements into a structure from the Materials Project or the Crystallography Open Database and relaxing it with the learned potential PET-OMat"}, "values": {"filled_shells": {"Mn 3d": {"electrons_per_atom": 5.3, "centre_eV": -3.34, "lower_mark_eV": -4.5, "upper_mark_eV": -1.7}, "In 5s": {"electrons_per_atom": 1.0, "centre_eV": -6.42, "lower_mark_eV": -13.4, "upper_mark_eV": -2.8}, "In 5p": {"electrons_per_atom": 1.6, "centre_eV": null, "lower_mark_eV": null, "upper_mark_eV": -1.7}, "Cr 3d": {"electrons_per_atom": 4.7, "centre_eV": -2.39, "lower_mark_eV": -4.7, "upper_mark_eV": -1.3}, "Se 4p": {"electrons_per_atom": 4.7, "centre_eV": -2.98, "lower_mark_eV": -5.0, "upper_mark_eV": -1.1}}, "shares_within_0.3_eV_of_the_valence_band_top_percent": {"Se 4p": 80, "Mn 3d": 10, "Cr 3d": 6, "the rest": 3}, "shares_within_0.3_eV_of_the_conduction_band_bottom_percent": {"Cr 3d": 49, "Se 4p": 21, "In 5s": 9, "Mn 3d": 5, "In 5p": 1, "the rest": 15}, "shares_of_the_highest_filled_state_percent": {"Se 4p": 86, "Mn 3d": 12, "the rest": 2}, "shares_of_the_lowest_empty_state_percent": {"In 5s": 44, "Se 4p": 17, "Cr 3d": 15, "Mn 3d": 14, "the rest": 9}, "other_spins_edge_below_the_valence_band_top_eV": 0.89, "other_spins_edge_above_the_conduction_band_bottom_eV": 0.14, "top_and_bottom_have_opposite_spins": true}, "ground_state": {"method": "r²SCAN", "program": "our DFT code", "energy_above_hull_meV_per_atom": 19, "magnetic_order": "ferromagnetic"}, "notes_on_the_results": {"notes": ["Part of In 5p lies far down, among the s bands, which pull its lower mark down to −13.4 eV, and can pull its centre too, which comes out at −6.68 eV, so neither is given as a value.", "The remaining notes are on the crystal's structure and ground state.", "The gap depends on the magnetic order: on the k-points of the final runs in r²SCAN, an order with opposed spins at +2.7 meV per Mn or Cr atom has a gap about 0.5 eV wider than the given order's.", "Without a U, the gap in r²SCAN of a compound with moments on an open d shell can be several times too narrow."]}, "run_times": {"this_property": ["Our DFT code, r²SCAN single point with density of states (14 atoms, 5×5×5 k-mesh, 9×9×9 k-mesh for the density of states, spin-polarised): 54 s on 16 vCPUs (AMD EPYC)."]}}